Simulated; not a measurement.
{"formula": "MgB2", "space_group": "P6/mmm", "property": "relaxed structure and ground state", "method": {"name": "r²SCAN", "program": "VASP 6.6.1", "in_general": "The crystal is relaxed with density functional theory in VASP, a plane-wave PAW code, using r²SCAN, a meta-GGA functional, with spin. DFT starts from a learned potential's guess (PET-MAD or PET-OMat) where that lies near the starting structure, and from the starting structure too where the guess goes far. A few collinear magnetic orders are tried wherever a moment survives, and the relaxation keeps the starting symmetry unless such an order lowers it. All this is at 0 K, for perfectly ordered crystals, without zero-point energy, spin–orbit coupling, a Hubbard U or long-range dispersion forces. VASP gives the energies, forces and stresses, and our own optimiser moves the atoms and the cell, with the stress corrected for the finite cutoff."}, "values": {"volume_Å3_per_atom": 9.51, "density_g_per_cm3": 2.67, "formation_energy_eV_per_atom": -0.195, "cohesive_energy_eV_per_atom": 4.87, "band_gap_eV": 0.0, "magnetic_order": "none"}, "structure": {"cell": {"a": 3.067, "c": 3.502}, "sites": [["Mg", "1a", 0, 0, 0], ["B", "2d", "1/3", "2/3", 0.5]], "relaxed_in": "r²SCAN", "starting_structure": "a measured one from the Crystallography Open Database", "before_relaxation": {"space_group": "P6/mmm", "cell": {"a": 3.085, "c": 3.523}, "sites": [["Mg", "1a", 0, 0, 0], ["B", "2d", "1/3", "2/3", 0.5]]}}, "measured": ["Measured at an unlisted temperature: a = 3.085 Å and c = 3.523 Å (J. Appl. Chem. USSR, engl. trans. 44, 970, 1971; COD 1000026). The relaxed volume is 1.8% smaller."], "notes_on_the_results": {"notes": ["Relaxed MgB₂: space group P6/mmm, 3 atoms in the primitive cell, 9.51 Å³ per atom, 2.67 g/cm³", "Neighbours: Mg has 12 B at 2.49 Å and 6 Mg at 3.07 Å. B has 3 B at 1.77 Å and 6 Mg at 2.49 Å.", "Formation energy: −0.195 eV per atom, from hcp Mg (space group P6_3/mmc) and α-rhombohedral B (space group R-3m).", "Cohesive energy: 4.87 eV per atom, from free atoms. The elements' own are Mg 1.71, B 6.16.", "Magnetism: no moments survive from a start with parallel spins.", "Band gap (r²SCAN): none, so it is a metal. The density of states at the Fermi level, averaged over about 0.1 eV, is 0.22 per eV per atom."]}, "run_times": {"this_calculation": ["VASP, r²SCAN single point (3 atoms, 6×6×6 k-mesh, spin-polarised, light settings): 16 s on 4 vCPUs (AMD EPYC).", "The learned potential PET-OMat, finite-difference Hessian to precondition DFT's relaxation, 2 runs (3 atoms): 8 to 9 s each on 4 vCPUs (AMD EPYC).", "VASP, r²SCAN relaxation, 2 runs (3 atoms): 35 s (900 k-points, 2 steps) and 79 s (4,335 k-points, 3 steps) on 4 vCPUs (AMD EPYC).", "VASP, r²SCAN single point with band energies (3 atoms, 1,859 k-points, bands at 288 k-points): 32 s on 4 vCPUs (AMD EPYC).", "Together these used 12 vCPU-minutes."]}}